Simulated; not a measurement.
{"step": "ScCp2Cl* + Al* → ScCp2* + AlCl*", "abbreviations": {"Cp": "cyclopentadienyl, C5H5"}, "face": "Al₃Sc(111)", "about": "Part of a network of reactions for the thermal atomic layer deposition of Al3Sc on itself. The slab was cut from the crystal at rev-vdW-DF2's lattice (a = 4.094 Å), and is 7.3 Å thick, with its lowest 50% of atoms held and Al and Sc outermost. In rev-vdW-DF2 it had the lowest surface energy of 9 endings of 5 low-index faces that aren't polar, each in its smallest cell, at chemical potentials midway between those of the film's equilibria with its two neighbouring solids. In rev-vdW-DF2's tests of this slab with Cl, CO and an adatom, a finer k-mesh than the energies' moved an energy of adsorption by up to 0.03 eV (2.3%), a wider cell (where the site was the same) by 0.04 eV (2.8%), and more held layers by 0.11 eV (7.6%), where the percentages are of those energies' mean size.", "method": "Plane-wave PAW DFT in our DFT code. rev-vdW-DF2 made the structures and vibrations, from starts that learned potentials proposed, and r²SCAN+rVV10, optB88-vdW and RPBE are single points on those structures. optB88-vdW is close kin to rev-vdW-DF2, so their agreement shows little, and RPBE has no dispersion, so it binds large fragments too weakly. A star marks what is adsorbed. Each fragment is alone in its cell on a clean face, where a film that grows is crowded and rough. Energies are electronic, with no zero-point energy unless they say so. The slab is Al84Sc28, with its lowest 56 atoms held, in a cell of 2.03 nm² by 27.5 Å, with a dipole correction. Its k-mesh is 2×2 shifted for structures and 2×2 shifted for energies, which are extrapolated from a Gaussian smearing of 0.2 eV. Each energy had a search for lower electronic states. rev-vdW-DF2's also tested for a magnet, and the other methods have spin only where it found one. Wavenumbers are with the slab held still, so by the reduced mass the stretch of a bond to one of its atoms is too low, by up to about half where that atom is much the lighter. Reactants and products are each at their lowest found, and apart, from runs that aren't among those timed here. For a metal complex that any cycle doses, a whole silane, H2, O2, O3 and N2O, that is only among the forms in which it lands from the gas. Atoms count as bonded within 1.22 times the sum of their covalent radii plus 0.1 Å, and hollows of different stacking aren't told apart.", "search": "The learned potential PET-MAD began 18 scans and 40 guesses with the bonds half made, and refined the lowest, which it also tried at 24 other places. Another learned potential climbed from 32 copies of the lowest tops. DFT tried 3 of the lowest paths, and a lower one may exist. Moves between sites and conformers are taken to be faster than the step. One calculator jumped between all these structures, which is the likely cause of any warning on its trajectory's energy.", "known_errors": ["Against 15 barriers of small molecules on Ru, Rh, Ir and NiAl, derived from measurements (three are those of functionals that match molecular beams, one of them RPBE), the mean absolute error was 0.41 eV (46% of the mean size) in rev-vdW-DF2, 0.50 (55%) in r²SCAN+rVV10, 0.35 (39%) in optB88-vdW and 0.16 (18%) in RPBE. On average rev-vdW-DF2 put the 7 from the gas 0.56 eV (77%) too low, the 5 splittings on the surface 0.29 eV (31%) too low and the 3 recombinations 0.28 eV (22%) too high. In rev-vdW-DF2, 29 differences between them of over 0.2 eV (0.87 on average) were 58% off, and 86% had the right sign. So rev-vdW-DF2 missed our pass mark (0.2 eV and 25%, with differences under 50% off and 85% right in sign). RPBE met it. Trends between faces are barely tested. No measured case had a halogen, a precursor or a large ligand, or was on Mo or a silicide.", "In all 26 whole reactions that were checked against tabulated enthalpies (of metal halides, carbonyls and RuO₄), all four methods put the way from the gaseous precursor to the film too far uphill, by a mean 1.6 to 1.9 eV a molecule (47% to 57% of the mean size). Their spread doesn't show this error, and how it's shared among the steps is unknown.", "A random 162 steps were searched again on PET-MAD alone, about three times as hard and from another seed. In rev-vdW-DF2 its top was over 0.1 eV lower (about 14% of a typical barrier) in 24, and that much higher in 11. Only 10 of the lower ones were converged saddles that lead to the products, and those were at most 0.5 eV lower.", "As a test of the program alone, VASP made r²SCAN+rVV10 single points on the same structures for 1099 steps of smaller fragments without spin. Its barriers differed from our DFT code's by a mean 0.004 eV (0.6% of their mean size), and by at most 0.03."], "outcome": "The top is a saddle that was converged on DFT's forces, with a negative curvature along its mode. DFT relaxations from its two sides gave the structures before and after it. Those could stop at 0.05 eV/Å, so either may be a shelf and no true minimum.", "top_above_the_reactants_eV": {"rev-vdW-DF2": 0.42, "r²SCAN+rVV10": 0.53, "optB88-vdW": 0.47, "RPBE": 0.71, "range": "0.29 eV, 54% of their mean size (0.11 eV without RPBE)"}, "reaction_energy_eV": {"rev-vdW-DF2": 0.07, "r²SCAN+rVV10": 0.02, "optB88-vdW": 0.2, "RPBE": 0.21, "range": "0.19 eV, 152% of their mean size (0.18 eV without RPBE)", "signs": "too near zero to tell"}, "rates": {"about": "By transition-state theory, at kT/h over the highest in free energy of the top and the two sides, with no tunnelling, diffusion or count of equivalent paths. Where two fragments meet, a constant is per site, and is to be multiplied by both coverages. The adsorbate's atoms vibrate harmonically on a rigid slab, with imaginary modes and those under 50 cm⁻¹ raised to that, which understates the entropy of what is loosely bound.", "°C": [200, 300, 400], "forward": {"rev-vdW-DF2_zero_point_change_to_the_top_eV": -0.05, "rev-vdW-DF2_prefactor_over_the_top_at_300_°C_per_s": "4.4e+12", "log10_rate_constant_per_s": {"rev-vdW-DF2": [8.6, 9.3, 9.9], "r²SCAN+rVV10": [7.5, 8.4, 9.1], "optB88-vdW": [8.1, 8.9, 9.5], "RPBE": [5.6, 6.8, 7.7], "range": [3.0, 2.5, 2.2], "range_without_RPBE": [1.1, 0.9, 0.8]}}, "backward": {"rev-vdW-DF2_zero_point_change_to_the_top_eV": 0.0, "rev-vdW-DF2_prefactor_over_the_top_at_300_°C_per_s": "4.1e+12", "log10_rate_constant_per_s": {"rev-vdW-DF2": [8.9, 9.6, 10.0], "r²SCAN+rVV10": [7.2, 8.2, 8.8], "optB88-vdW": [9.7, 10.2, 10.6], "RPBE": [7.3, 8.3, 8.9], "range": [2.5, 2.0, 1.8], "range_without_RPBE": [2.5, 2.0, 1.8]}}}, "in_rev-vdW-DF2": {"apart": {"ScCp2Cl*": "Cl to 1 Sc", "Al*": "Al to 3 Al", "AlCl*": "Al to 3 Al", "ScCp2*": "Sc to 3 Al and 1 Sc; C to 1 Sc (×5)"}, "along_the_path": {"before": {"eV_against_the_top_on_the_structures_mesh": -0.32, "parting_Sc1–Cl22_Å": 2.67, "forming_Cl22–Al23_Å": 4.1, "bonded": "Sc to 3 Al; H to 1 Sc; Cl to 1 Sc; Al to 3 Al"}, "top": {"eV_against_the_top_on_the_structures_mesh": 0.0, "parting_Sc1–Cl22_Å": 4.34, "forming_Cl22–Al23_Å": 2.79, "bonded": "Sc to 2 Al; C to 1 Sc; H to 1 Sc; Cl to 1 Sc; Al to 3 Al and 1 Sc"}, "after": {"eV_against_the_top_on_the_structures_mesh": -0.02, "parting_Sc1–Cl22_Å": 4.53, "forming_Cl22–Al23_Å": 2.41, "bonded": "Sc to 2 Al; C to 1 Sc; H to 1 Sc; Cl to 1 Sc; Al to 3 Al and 1 Sc"}}, "at_the_top": {"bonds_to_the_slab_Å": {"Sc1–Al(s)": [2.97, 3.33], "C14–Sc(s)": [2.79], "H15–Sc(s)": [2.17], "Cl22–Sc(s)": [2.48], "Al23–Al(s)": [2.6, 2.6, 2.77], "Al23–Sc(s)": [3.33]}, "own_bonds_Å": {"Sc1–C2": 2.52, "Sc1–C4": 2.56, "C2–C4": 1.42, "Sc1–C6": 2.55, "C4–C6": 1.42, "Sc1–C8": 2.5, "C6–C8": 1.42, "Sc1–C10": 2.52, "C2–C10": 1.41, "C8–C10": 1.42, "Sc1–C12": 2.53, "Sc1–C14": 2.61, "C12–C14": 1.42, "Sc1–C16": 2.59, "C14–C16": 1.42, "Sc1–C18": 2.49, "C16–C18": 1.41, "Sc1–C20": 2.45, "C12–C20": 1.41, "C18–C20": 1.43, "Cl22–Al23": 2.79}, "bader_charge_e": -0.17, "bader_charges_e": {"Sc1": 1.58, "C2": -0.15, "C4": -0.18, "C6": -0.17, "C8": -0.15, "C10": -0.11, "C12": -0.15, "C14": -0.22, "C16": -0.13, "C18": -0.14, "C20": -0.15, "Cl22": -0.76, "Al23": 0.24}, "work_function_eV": {"clean": 4.43, "with_it": 4.03}, "d_band_centre_of_the_bonded_atoms_when_clean_eV": 1.96, "largest_move_of_a_slab_atom_Å": 0.35, "wavenumbers_cm-1": "60i 27 41 51 60 77 77 92 104 112 117 186 189 211 214 217 227 234 270 309 322 588 590 591 599 757 765 776 783 795 809 818 821 823 837 874 878 897 912 967 986 1012 1027 1035 1043 1055 1062 1126 1129 1224 1229 1345 1346 1361 1363 1416 1419 1422 1423 2882 2986 3102 3117 3126 3127 3136 3139 3152 3159", "structure_Å": "Sc1 0.00 0.00 2.67; C2 -2.12 0.60 3.89; H3 -2.87 -0.16 4.06; C4 -2.07 1.49 2.79; H5 -2.92 1.66 2.11; C6 -0.95 2.35 2.96; H7 -0.68 3.19 2.33; C8 -0.31 1.98 4.16; H9 0.59 2.46 4.56; C10 -1.05 0.94 4.76; H11 -0.83 0.47 5.71; C12 2.20 -1.07 3.34; H13 3.14 -0.61 3.05; C14 1.53 -2.11 2.64; H15 2.05 -2.77 1.92; C16 0.37 -2.47 3.37; H17 -0.34 -3.26 3.10; C18 0.31 -1.65 4.51; H19 -0.46 -1.71 5.28; C20 1.44 -0.78 4.50; H21 1.69 -0.04 5.25; Cl22 2.71 3.39 2.62; Al23 4.44 5.41 1.74; Al(s) 1.91 0.32 -0.04; Al(s) -0.85 -0.69 -0.09; Sc(s) 1.37 -2.50 -0.12; Sc(s) 2.52 3.19 0.16; Al(s) 2.81 6.06 -0.18; Al(s) 5.84 7.02 -0.03; Al(s) 5.33 3.90 -0.17"}}, "notes": ["ScCp2Cl* is taken as it lands from the gas, with no full bond from its Sc to the slab. A form with one may be much lower, and may be the one in which it lands on another face.", "Whatever has over nine atoms other than H is in a wider cell than the rest. Each energy is taken against its own cell's clean slab."], "run_times": ["a search for a fragment's poses with the learned potential PET-MAD (134 atoms): 1,449 s on 16 vCPUs (Intel Xeon).", "a search for a step's saddles with the learned potential PET-MAD (135 atoms): 2,772 s on 16 vCPUs (Intel Xeon).", "rev-vdW-DF2 search for a saddle and its ends in our DFT code, with the learned potential PET-MAD choosing the steps, 2 runs (135 atoms): 558 to 1,747 s each on 16 vCPUs (AMD EPYC, Intel Xeon).", "rev-vdW-DF2 relaxation of a slab in our DFT code (112 atoms): 53 s on 16 vCPUs (AMD EPYC).", "rev-vdW-DF2 single point on a slab in our DFT code, with a search for lower electronic states, 3 runs (112 to 135 atoms): 47 to 405 s each on 16 vCPUs (AMD EPYC, Intel Xeon).", "r²SCAN+rVV10 single point on a slab in our DFT code, with a search for lower electronic states, 2 runs (112 to 135 atoms): 136 to 153 s each on 16 vCPUs (AMD EPYC).", "optB88-vdW single point on a slab in our DFT code, with a search for lower electronic states, 2 runs (112 to 135 atoms): 37 to 81 s each on 16 vCPUs (AMD EPYC, Intel Xeon).", "RPBE single point on a slab in our DFT code, with a search for lower electronic states, 2 runs (112 to 135 atoms): 37 to 145 s each on 16 vCPUs (AMD EPYC, Intel Xeon).", "searches for saddles and their ends with a learned potential, and not DFT (135 atoms): 20 s on one shared H100.", "rev-vdW-DF2 force constants of an adsorbate by finite differences in our DFT code, 4 runs (135 atoms): 960 to 2,399 s each on 16 vCPUs (AMD EPYC, Intel Xeon)."]}